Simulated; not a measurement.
{"guest": "S", "face": "γ-TiAl(110)", "about": "S in place of Al, from the face inwards. That bears on whether it gathers at the face of a growing film of TiAl, or is buried in it. The face was cut from the crystal with a = 2.81, c = 4.06 Å, with Al outermost. Its indices are those of the usual four-atom cell, whose a is √2 times that one. In r²SCAN+rVV10 a thinner clean slab has a lower magnetic state, which isn't used.", "method": "Plane-wave PAW DFT in VASP 6.6.1, with its usual datasets at 450 eV. rev-vdW-DF2 made the structures, from the proposals of the learned potential PET-MAD. RPBE, BEEF-vdW and r²SCAN+rVV10 are single points on those, with all lengths scaled to each one's own lattice. The face is an ideal one, in a small cell with no other defect, and energies are electronic unless they say otherwise. The slab is Al30Ti24, 11.2 Å thick with its lowest 18 atoms held, in a cell of 0.68 nm² by 24.7 Å. Its k-mesh is 3×3 for structures and 4×4 shifted for energies, which are extrapolated from a Gaussian smearing of 0.2 eV, and have a dipole correction. The slab's runs have no spin, and each state was tested for a magnet from one start in rev-vdW-DF2. Against rev-vdW-DF2's, lengths are +1.2% in RPBE, +0.4% in BEEF-vdW, +0.0% in r²SCAN+rVV10. The guest is counted from H2S less H2, in the gas, and the atom that it replaces from solid Al, which needn't be in equilibrium with this compound.", "search": "One Al atom was replaced in each of 3 of its planes. At each site, PET-MAD relaxed 32 starts up to 1.5 Å off the site, and DFT the lowest one or two that stayed within 2.4 Å of it and left the other atoms on theirs. Any structure in which whole planes of the film had slid was set aside, even if lower, since these values are for the unfaulted film. The guest may be lower between the atoms, on top of the face, or where a neighbour has filled the site, none of which is sought here, and nor is any barrier.", "known_errors": ["Our check against measurements, mostly quoted ones, had only lone atoms in pure metals, with no halogen and only two on a lattice site. It added the interstitials' zero-point energies. For the deepest H's energy against the enthalpy of solution in the bulk, in 14 cases (H), rev-vdW-DF2 was off by a mean 0.11 eV (24% of their mean size), and by 21% in the changes between them, which met our mark. The first figure is 42% in RPBE, 52% in BEEF-vdW and 23% in r²SCAN+rVV10. For the face's state against the deepest, beside the enthalpy of segregation, in 15 cases (C, S, Si and H), rev-vdW-DF2 was off by a mean 0.29 eV (23% of their mean size), and by 56% in the changes between them, which missed our mark. The first figure is 25% in RPBE, 25% in BEEF-vdW and 30% in r²SCAN+rVV10. Those on a lattice site were off by 0.70 eV (50%) and 0.75 eV (79%), against measurements that we had marked beforehand as weak.", "In random samples, the differences between a case's states and tops moved by a mean 0.01 eV (1% of their mean size) and at most 0.10 eV, in 174 cases, with two more k-points each way in rev-vdW-DF2. Lone atoms' formation energies then moved by a mean 0.01 eV (1% of their mean size) and at most 0.14 eV, in 171 cases. The Bader charges' grid wasn't tested.", "Our DFT code, a second code with its own datasets, differed on the energies between states and tops by a mean 0.02 eV (1% of their mean size) and at most 0.14 eV, in 122 cases, and in r²SCAN+rVV10 by a mean 0.02 eV (1% of their mean size) and at most 0.15 eV, in 122 cases. It didn't repeat the formation energies.", "On lattice sites, a larger slab moved those differences in rev-vdW-DF2 by a mean 0.11 eV (13% of their mean size) and at most 0.53 eV, in 18 cases, and the formation energies by a mean 0.09 eV (5% of their mean size) and at most 0.59 eV, in 20 cases.", "Between the atoms, a larger slab moved those differences in rev-vdW-DF2 by a mean 0.08 eV (4% of their mean size) and at most 0.37 eV, in 9 cases, and the formation energies by a mean 0.05 eV (4% of their mean size) and at most 0.20 eV, in 9 cases.", "With three times the starts, on the same potential, 1 of 119 states and 1 of 15 tops were new or over 0.05 eV lower."], "sites": [{"site_under_the_outermost_atoms_Å": 0.0, "the_guest_lies": "in the site", "formation_energy_eV": {"rev-vdW-DF2": -1.55, "RPBE": -0.98, "BEEF-vdW": -1.33, "r²SCAN+rVV10": -1.49, "range": "0.57 eV, 43% of their mean size", "signs": "agree"}, "energy_over_that_at_5.5_Å_eV": {"rev-vdW-DF2": -1.64, "RPBE": -1.88, "BEEF-vdW": -1.86, "r²SCAN+rVV10": -1.86, "range": "0.24 eV, 13% of their mean size", "signs": "agree"}, "in_rev-vdW-DF2": {"move_off_the_site_Å": 0.34, "height_over_the_clean_face's_outermost_atoms_Å": -0.34, "nearest_neighbours_Å": {"Al": [2.5, 2.88, 2.89], "Ti": [2.59, 2.6, 2.61, 2.61]}, "bader_charge_e": -1.39, "largest_move_of_a_film_atom_Å": 0.1, "it_and_its_neighbours_Å": "S 0.00 0.00 -0.34; Al 0.00 0.00 -2.84; Ti -2.32 0.65 -1.31; Ti 2.32 -0.67 -1.31; Ti 1.44 1.96 -1.29; Ti -1.43 -1.97 -1.29; Al -0.93 2.70 -0.03; Al 0.94 -2.72 -0.03"}}, {"site_under_the_outermost_atoms_Å": 2.7, "the_guest_lies": "in the site", "formation_energy_eV": {"rev-vdW-DF2": 0.2, "RPBE": 1.0, "BEEF-vdW": 0.63, "r²SCAN+rVV10": 0.54, "range": "0.80 eV, 135% of their mean size", "signs": "agree"}, "energy_over_that_at_5.5_Å_eV": {"rev-vdW-DF2": 0.12, "RPBE": 0.1, "BEEF-vdW": 0.1, "r²SCAN+rVV10": 0.16, "range": "0.06 eV, 50% of their mean size", "signs": "agree"}, "in_rev-vdW-DF2": {"move_off_the_site_Å": 0.16, "height_over_the_clean_face's_outermost_atoms_Å": -2.58, "nearest_neighbours_Å": {"Al": [2.63, 2.9, 2.91, 3.08], "Ti": [2.69, 2.69, 2.69, 2.72, 2.84, 2.88, 2.89, 2.89]}, "bader_charge_e": -1.45, "largest_move_of_a_film_atom_Å": 0.12, "it_and_its_neighbours_Å": "S 0.00 0.00 -2.58; Al -0.01 -0.01 0.06; Ti 2.29 -0.70 -1.36; Ti 1.40 1.96 -1.37; Ti -2.31 0.68 -1.37; Ti -1.43 -1.98 -1.37; Ti 2.27 -0.67 -4.14; Ti 1.39 1.96 -4.16; Ti -1.43 -1.95 -4.15; Ti -2.32 0.68 -4.15; Al 0.92 -2.74 -2.76; Al -0.96 2.74 -2.76; Al -0.02 0.01 -5.66"}}, {"site_under_the_outermost_atoms_Å": 5.5, "the_guest_lies": "in the site", "formation_energy_eV": {"rev-vdW-DF2": 0.09, "RPBE": 0.91, "BEEF-vdW": 0.53, "r²SCAN+rVV10": 0.38, "range": "0.82 eV, 172% of their mean size", "signs": "agree"}, "in_rev-vdW-DF2": {"move_off_the_site_Å": 0.02, "height_over_the_clean_face's_outermost_atoms_Å": -5.55, "nearest_neighbours_Å": {"Ti": [2.74, 2.76, 2.76, 2.77, 2.78, 2.78, 2.79, 2.8], "Al": [2.8, 2.89, 2.89, 2.91]}, "bader_charge_e": -1.44, "largest_move_of_a_film_atom_Å": 0.1, "it_and_its_neighbours_Å": "S 0.00 0.00 -5.55; Ti 2.29 -0.67 -4.20; Ti -1.41 -1.95 -4.19; Ti -2.31 0.67 -4.19; Ti 1.40 1.96 -4.18; Ti 1.42 1.95 -6.92; Ti -2.32 0.65 -6.92; Ti 2.33 -0.68 -6.93; Ti -1.43 -1.98 -6.93; Al 0.00 -0.02 -8.35; Al -0.95 2.73 -5.56; Al 0.94 -2.74 -5.56; Al -0.01 0.01 -2.64"}}], "run_times": ["rev-vdW-DF2 single points on a crystal at several volumes in VASP, 2 runs (1 to 2 atoms): 267 to 364 s each on 16 vCPUs (AMD EPYC, Intel Xeon).", "RPBE single points on a crystal at several volumes in VASP, 2 runs (1 to 2 atoms): 19 to 44 s each on 16 vCPUs (AMD EPYC).", "BEEF-vdW single points on a crystal at several volumes in VASP, 2 runs (1 to 2 atoms): 256 to 347 s each on 16 vCPUs (AMD EPYC, Intel Xeon).", "r²SCAN+rVV10 single points on a crystal at several volumes in VASP, 2 runs (1 to 2 atoms): 100 to 143 s each on 16 vCPUs (AMD EPYC).", "a search with the learned potential PET-MAD, 4 runs (54 atoms): 42 to 49 s each on 16 vCPUs (AMD EPYC, Intel Xeon).", "rev-vdW-DF2 relaxation of a slab in VASP, with the learned potential PET-MAD choosing the steps, 5 runs (54 atoms): 562 to 900 s each on 16 vCPUs (AMD EPYC, Intel Xeon).", "rev-vdW-DF2 single point on a slab in VASP, with Bader's charges by critic2, 4 runs (54 atoms): 444 to 651 s each on 16 vCPUs (AMD EPYC, Intel Xeon).", "RPBE, BEEF-vdW and r²SCAN+rVV10 single points on a slab in VASP, 4 runs (54 atoms): 2,292 to 4,475 s each on 16 vCPUs (AMD EPYC, Intel Xeon).", "rev-vdW-DF2 test for spin in VASP, 4 runs (54 atoms): 1,139 to 2,011 s each on 16 vCPUs (AMD EPYC, Intel Xeon).", "rev-vdW-DF2 relaxation of a molecule, and its single points in four functionals, in VASP, 2 runs (2 to 3 atoms): 132 to 206 s each on 16 vCPUs (AMD EPYC)."]}